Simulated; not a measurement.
{"material": "amorphous Hf₉₂Nb₈ oxide", "nominal_atomic_percent": {"Hf": 30.26, "Nb": 2.63, "O": 67.11}, "how_its_cells_were_made": "The learned potential PET-MAD-S 1.6 cooled 6 melts of about 100 atoms (starting temperature 4300 to 4500 K) at 94 to 99 K/ps, with its pressure corrected to DFT's, to 45% of their starting temperature, and then to 300 K in a few ps. VASP, in r²SCAN+rVV10 without spin, then relaxed each glass's atoms and volume at 0 K. Springs kept the hot anions from pairing. So fast a quench leaves more disorder than a real glass has, and the composition may really crystallise or unmix.", "cell": "Number 6 of 6. One cell's values scatter about the glass's.", "atoms_in_the_cell": {"Hf": 31, "Nb": 2, "O": 67}, "structure": {"method": "A learned potential's quench, last relaxed in r²SCAN+rVV10 by our DFT code.", "cubic_cell_side_angstrom": 10.646, "positions_angstrom": {"Hf": [[9.9, 2.62, 1.3], [7.6, 9.36, 0.94], [8.87, 8.01, 8.61], [6.32, 3.21, 6.45], [4.79, 9.32, 9.23], [0.82, 2.14, 8.77], [4.65, 5.55, 3.76], [0.32, 5.24, 8.35], [7.14, 10.21, 6.32], [5.92, 6.77, 0.57], [1.53, 5.06, 3.58], [10.11, 10.46, 3.43], [7.42, 1.65, 3.67], [2.05, 1.44, 3.83], [4.73, 1.85, 9.06], [2.37, 8.55, 2.68], [9.09, 4.63, 4.08], [5.02, 0.5, 1.74], [2.85, 4.32, 0.57], [9.69, 1.73, 6.24], [5.51, 8.7, 3.78], [10.36, 6.35, 0.86], [8.01, 1.07, 9.47], [1.16, 9.01, 10.27], [2.19, 1.12, 0.56], [5.82, 6.8, 7.04], [0.68, 7.49, 5.78], [6.48, 3.65, 1.21], [3.29, 6.56, 8.84], [8.05, 4.37, 9.04], [3.14, 4.02, 6.28]], "Nb": [[8.47, 7.67, 3.7], [3.48, 9.99, 6.4]], "O": [[2.14, 3.27, 4.66], [9.85, 4.78, 10.28], [8.02, 3.49, 2.69], [7.37, 8.81, 4.8], [2.36, 9.8, 1.06], [8.02, 2.93, 0.09], [0.04, 5.43, 5.14], [6.78, 5.13, 10.36], [1.52, 6.56, 7.44], [5.2, 4.07, 5.08], [3.15, 0.85, 5.35], [5.55, 8.91, 0.51], [9.73, 3.32, 7.92], [4.47, 2.75, 7.25], [1.19, 0.23, 9.65], [5.4, 7.24, 9.19], [2.86, 8.4, 9.55], [4.19, 0.4, 10.49], [0.8, 8.03, 1.37], [10.08, 8.38, 7.14], [4.85, 3.1, 0.1], [4.05, 9.89, 3.04], [1.45, 7.13, 3.81], [3.59, 0.13, 8.08], [6.87, 7.8, 2.43], [5.93, 5.33, 2.15], [1.34, 5.47, 1.52], [5.43, 6.99, 5.08], [0.13, 1.48, 4.55], [9.88, 1.67, 10.03], [6.1, 0.08, 8.43], [2.1, 8.87, 5.95], [6.58, 10.39, 2.87], [4.18, 5.51, 7.41], [4.14, 7.37, 2.83], [6.83, 5.0, 7.36], [5.83, 2.19, 2.54], [8.86, 1.12, 2.35], [4.27, 8.28, 7.42], [9.97, 8.51, 4.49], [8.64, 0.34, 4.93], [6.8, 0.58, 0.38], [5.2, 9.74, 5.58], [6.82, 2.63, 8.49], [8.3, 3.14, 5.31], [1.43, 10.02, 3.66], [8.49, 0.63, 7.47], [9.27, 6.19, 2.54], [9.1, 9.09, 2.24], [3.29, 1.64, 2.18], [3.33, 4.51, 2.55], [1.88, 5.29, 9.65], [8.02, 6.18, 4.76], [7.86, 7.52, 10.64], [10.6, 3.8, 2.93], [3.01, 5.58, 4.99], [1.57, 3.79, 7.52], [7.18, 8.34, 7.44], [2.79, 2.39, 9.51], [9.02, 6.0, 8.19], [8.72, 9.78, 9.85], [6.42, 1.38, 5.54], [1.17, 2.98, 0.5], [4.02, 5.91, 0.08], [0.62, 1.08, 1.99], [0.64, 1.12, 7.17], [10.6, 7.42, 9.71]]}}, "density": {"method": "The volume that VASP's r²SCAN+rVV10 gave after the learned potential's quench.", "known_error": "It was 4% from the measured density (root mean square) in 45 oxide glasses and dense films.", "g_per_cm3": 9.35}, "thermal_conductivity": {"method": "Calculated by the harmonic theory of Allen and Feldman, in r²SCAN+rVV10 without spin, by our plane-wave PAW DFT code. That relaxed the cell's atoms again at its volume, to 0.003 eV/Å, and found its force constants by perturbation theory, at 500 eV and Γ. They were interpolated to 4×4×4 wavevectors, with the long-ranged forces of the Born charges. A mode's diffusivity sums its couplings to the others by the heat flux, and we gave that sum's delta function a Gaussian's standard deviation of 1.1 meV, which is four spacings of the lower half of the modes. The modes have Bose–Einstein statistics, and the structure is frozen at every temperature. Anharmonicity, the long free paths of sound waves, any electrons' heat and a film's interfaces are left out.", "known_error": "It usually reads low, and it failed its check on films. For about 55 bulk oxide glasses at room temperature, it gave a median 0.8 of the measured value, and 0.65 to 1.1 for eight in ten. About a quarter of those were measured as diffusivities, which we multiplied by our own heat capacities. For 19 oxide and nitride films the median was 0.8 too, but that range was 0.5 to 1.6, and it predicted the changes between one laboratory's films no better than assuming none. In–Zn and In–Ga–Zn oxides read 0.45 to 0.75, and no oxide of Hf or Zr could be checked. Other temperatures are nearly unchecked, and the cold values can be much lower still, as Si₃N₄'s was at 100 K.", "at_300_k_w_per_m_k": 0.888, "along_x_y_and_z_at_300_k_w_per_m_k": [0.915, 0.914, 0.835], "by_temperature_w_per_m_k": {"100 K": 0.424, "150 K": 0.592, "200 K": 0.723, "250 K": 0.819, "300 K": 0.888, "400 K": 0.975, "500 K": 1.02, "600 K": 1.05}}, "dielectric_response": {"method": "Perturbation theory in r²SCAN+rVV10 by our DFT code, on a shifted 2×2×2 mesh, with the ions' part from the harmonic modes at Γ. One soft mode can dominate that part in a cell.", "known_error": "These weren't themselves checked against measurements. In 356 oxide cells both constants were a median 2% above those of a method in VASP, whose static constant erred by about 25% against measured oxides. That one was 1.6 to 1.8 times too high for five of nine films with much La or Zr, and only 0.4 to 0.6 of the four highest measured constants, those of Nb₂O₅, SrTa₂O₆, LaLuO₃ and a bismuth borate.", "electronic_dielectric_constant": 4.53, "static_dielectric_constant": 20.4, "mean_born_charges_e": {"Hf": 5.09, "Nb": 5.83, "O": -2.53}}, "run_times": ["r²SCAN+rVV10 relaxation, perturbation theory with a field and Allen–Feldman sums in our DFT code (100 atoms): 808 s on 16 vCPUs (AMD EPYC)."]}